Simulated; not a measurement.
{"formula": "Cs2ScBr5", "space_group": "I4mm", "property": "relaxed structure and formation energy", "method": {"name": "r²SCAN+rVV10", "program": "dft"}, "notes": ["A learned potential took the relaxation's first steps, and DFT finished it. No distortion of lower symmetry was looked for, except any that an order of spins or orbitals brings, so the crystal may be unstable against one.", "The hull is built from a list of measured and predicted phases of these elements, in the same method. Most of those were relaxed by a learned potential and then loosely by DFT, which in a few left the potential's cell as it was.", "In our tests the cohesive energies of 22 transition metals missed by 0.4 eV per atom on average, and a compound carries its elements' errors in proportion.", "A label such as Br1 counts that element's sites, in the structure's order.", "The formation energy is relative to bcc Cs, hcp Sc (ferromagnetic in r²SCAN+rVV10, unlike the real metal; the moments lower that metal by about 40 meV per Sc atom) and solid Br₂.", "The gap of a halide in r²SCAN+rVV10 is typically 25 to 35% too narrow, by our tests."], "values": {"formation_energy_eV_per_atom": -2.013, "energy_above_hull_meV_per_atom": 65, "cohesive_energy_eV_per_atom": 3.66, "band_gap_eV": 3.85, "gap_is_direct": false, "least_direct_gap_eV": 3.86, "density_g_per_cm3": 3.73, "volume_Å3_per_atom": 39.58, "magnetic_order": "none", "dimensions_of_bonding": 3, "is_polar": true, "nearest_neighbours_Å": {"Sc–Br": 2.46, "Cs–Br": 3.73}, "neighbours": {"Cs": "10 Br (4 at 3.73, 4 at 3.81 and 2 at 4.00 Å)", "Sc": "5 Br (1 at 2.46 and 4 at 2.61 Å) [ScBr₅ square pyramid]", "Br1": "1 Sc at 2.46 Å and 4 Cs at 4.00 Å", "Br2": "1 Sc at 2.61 Å and 4 Cs (2 at 3.73 and 2 at 3.81 Å)"}, "lowest_mixture_of_other_formulas": [{"formula": "Cs3Sc2Br9", "space_group": "P6_3/mmc", "share_of_atoms": 0.875, "formation_energy_eV_per_atom": -2.08, "structure_is_from": "the Materials Project"}, {"formula": "CsBr", "space_group": "Pm-3m", "share_of_atoms": 0.125, "formation_energy_eV_per_atom": -2.06, "structure_is_from": "the Materials Project"}], "energy_above_that_mixture_meV_per_atom": 65}, "structure": {"cell": {"a": 7.965, "c": 9.982}, "sites": [["Cs", "4b", 0, 0.5, 0], ["Sc", "2a", 0, 0, 0.2071], ["Br", "2a", 0, 0, 0.9606], ["Br", "8c", 0.2278, 0.2278, 0.2556]], "relaxed_in": "r²SCAN+rVV10", "before_relaxation": {"source": "a calculated one from the Alexandria database", "space_group": "I4mm", "cell": {"a": 8.254, "c": 10.258}, "sites": [["Cs", "4b", 0, 0.5, 0], ["Sc", "2a", 0, 0, 0.2068], ["Br", "2a", 0, 0, 0.9649], ["Br", "8c", 0.2207, 0.2207, 0.2587]]}}, "notes_on_the_results": {"notes": ["Another structure of this formula, one from Alexandria in space group P4/mmm, lies 29 meV per atom below the crystal. That structure has a formation energy of −2.043 eV per atom and 38.7 Å³ per atom, and is listed with 8 atoms in its primitive cell. On its own mesh of k-points, that structure's gap is 3.0 eV in r²SCAN+rVV10.", "No moments survive from a start with parallel spins.", "The band gap is indirect, from Γ to the zone-boundary point k = (0, 0, 1). The least direct gap lies at Γ. Here k is in the reciprocal axes of the conventional cell."], "on_the_method": {"known_error": "On compounds with a large volume per atom in our tests, it missed measured formation enthalpies by 0.06 eV per atom and volumes by 1.7% on average. Its competing phases and elements may have used any of our builds. Put on one zero, their energies agreed within 0.13 meV per atom in nine of ten, but about one magnetic run in fifty ended in another state."}}, "run_times": {"relaxation_and_ground_state": ["The learned potential PET-MAD, first guess at the structure, which DFT may not use (8 atoms): 13 s on 4 vCPUs (AMD EPYC).", "r²SCAN+rVV10 single point (8 atoms, 3×3×3 k-mesh, spin-polarised): 17 s on 4 vCPUs (Intel Xeon).", "r²SCAN+rVV10 relaxation (8 atoms, 3×3×3 k-mesh, 7 steps): 24 s on 4 vCPUs (Intel Xeon).", "r²SCAN+rVV10 relaxation (8 atoms, 5×5×5 k-mesh, 2 steps): 8 s on 16 vCPUs (Intel Xeon).", "r²SCAN+rVV10 single point with band energies, 2 runs (8 atoms, 3×3×3 k-mesh): 13 s (bands at 6 k-points) and 29 s (bands at 38 k-points) on 4 vCPUs (Intel Xeon).", "Together these used 8.5 vCPU-minutes."]}}